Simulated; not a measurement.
{"formula": "Ba4MgTa10O30", "space_group": "Imm2", "property": "electric field gradients and quadrupole couplings", "method": {"name": "r²SCAN", "program": "dft", "known_error": "In our tests on 74 crystals, 83 quadrupole couplings of various elements lay typically 10% from the measured ones, and within 25% four times in five, though small ones can be far off."}, "notes": ["The gradients are for atoms at rest. Vzz is the tensor's principal value of largest size. A coupling is the size of eQVzz/h, for the isotope's tabulated quadrupole moment Q (Stone, IAEA, INDC(NDS)-0833, 2021). A site's number counts its element's sites in the structure's order.", "Spin–orbit coupling is left out, which can move the gradients at and beside Ta. In our tests it moved some heavy elements' by next to nothing, and Bi's in Bi₂Se₃ by over half.", "The remaining notes are on the crystal's structure and ground state.", "In a wide-gap oxide of Ti, V, Nb, Ta, Mo or W, the gap in r²SCAN is typically 0 to 15% below the measured edge of absorption, by our tests."], "caution": "Some of these results are doubtful; see the notes after them.", "structure": {"cell": {"a": 7.791, "b": 10.221, "c": 15.199}, "sites": [["Ba", "2a", 0, 0, 0], ["Ba", "2a", 0, 0, 0.4102], ["Ba", "2b", 0, 0.5, 0.4898], ["Ba", "2b", 0, 0.5, 0.8972], ["Mg", "2a", 0, 0, 0.6753], ["Ta", "4c", 0.2509, 0, 0.2012], ["Ta", "8e", 0.2489, 0.3128, 0.072], ["Ta", "8e", 0.2504, 0.3164, 0.3235], ["O", "2a", 0, 0, 0.1827], ["O", "2b", 0, 0.5, 0.721], ["O", "4c", 0.2349, 0, 0.8722], ["O", "4c", 0.2838, 0, 0.5365], ["O", "4d", 0, 0.1396, 0.5711], ["O", "4d", 0, 0.198, 0.8475], ["O", "4d", 0, 0.2948, 0.0791], ["O", "4d", 0, 0.3353, 0.33], ["O", "8e", 0.2124, 0.1343, 0.7039], ["O", "8e", 0.2203, 0.3695, 0.6082], ["O", "8e", 0.2325, 0.2468, 0.4543], ["O", "8e", 0.2296, 0.1302, 0.2969]], "relaxed_in": "r²SCAN", "starting_structure": "a calculated one from the Materials Project"}, "values": {"sites": {"Ba1": {"Vzz_1e21_V_per_m2": -15.2, "asymmetry": 0.42, "isotope": "137Ba", "quadrupole_coupling_size_MHz": 87.0, "highest_NQR_line_MHz": 44.8}, "Ba2": {"Vzz_1e21_V_per_m2": -9.67, "asymmetry": 0.2, "isotope": "137Ba", "quadrupole_coupling_size_MHz": 55.2, "highest_NQR_line_MHz": 27.8}, "Ba3": {"Vzz_1e21_V_per_m2": -9.39, "asymmetry": 0.66, "isotope": "137Ba", "quadrupole_coupling_size_MHz": 53.6, "highest_NQR_line_MHz": 28.7}, "Ba4": {"Vzz_1e21_V_per_m2": -16.1, "asymmetry": 0.45, "isotope": "137Ba", "quadrupole_coupling_size_MHz": 92.0, "highest_NQR_line_MHz": 47.5}, "Mg": {"Vzz_1e21_V_per_m2": 1.21, "asymmetry": 0.67, "Vzz_axis": "along c", "isotope": "25Mg", "quadrupole_coupling_size_MHz": 5.83, "highest_NQR_line_MHz": 1.63}, "Ta1": {"Vzz_1e21_V_per_m2": 7.78, "asymmetry": 0.61, "isotope": "181Ta", "quadrupole_coupling_size_MHz": 596, "highest_NQR_line_MHz": 123}, "Ta2": {"Vzz_1e21_V_per_m2": -7.96, "asymmetry": 0.95, "isotope": "181Ta", "quadrupole_coupling_size_MHz": 610, "highest_NQR_line_MHz": 118}, "Ta3": {"Vzz_1e21_V_per_m2": 10.2, "asymmetry": 0.84, "isotope": "181Ta", "quadrupole_coupling_size_MHz": 785, "highest_NQR_line_MHz": 156}, "O1": {"Vzz_1e21_V_per_m2": -1.44, "asymmetry": 0.91, "isotope": "17O", "quadrupole_coupling_size_MHz": 0.893, "highest_NQR_line_MHz": 0.24}, "O2": {"Vzz_1e21_V_per_m2": 1.84, "asymmetry": 0.69, "isotope": "17O", "quadrupole_coupling_size_MHz": 1.14, "highest_NQR_line_MHz": 0.317}, "O3": {"Vzz_1e21_V_per_m2": -3.07, "asymmetry": 0.75, "isotope": "17O", "quadrupole_coupling_size_MHz": 1.9, "highest_NQR_line_MHz": 0.524}, "O4": {"Vzz_1e21_V_per_m2": -2.84, "asymmetry": 0.29, "isotope": "17O", "quadrupole_coupling_size_MHz": 1.76, "highest_NQR_line_MHz": 0.518}, "O5": {"Vzz_1e21_V_per_m2": 2.89, "asymmetry": 0.63, "isotope": "17O", "quadrupole_coupling_size_MHz": 1.79, "highest_NQR_line_MHz": 0.503}, "O6": {"Vzz_1e21_V_per_m2": -2.53, "asymmetry": 0.93, "isotope": "17O", "quadrupole_coupling_size_MHz": 1.56, "highest_NQR_line_MHz": 0.418}, "O7": {"Vzz_1e21_V_per_m2": -1.53, "asymmetry": 0.81, "isotope": "17O", "quadrupole_coupling_size_MHz": 0.948, "highest_NQR_line_MHz": 0.259}, "O8": {"Vzz_1e21_V_per_m2": 2.18, "asymmetry": 0.5, "isotope": "17O", "quadrupole_coupling_size_MHz": 1.35, "highest_NQR_line_MHz": 0.388}, "O9": {"Vzz_1e21_V_per_m2": -2.35, "asymmetry": 0.68, "isotope": "17O", "quadrupole_coupling_size_MHz": 1.46, "highest_NQR_line_MHz": 0.406}, "O10": {"Vzz_1e21_V_per_m2": 1.24, "asymmetry": 0.31, "isotope": "17O", "quadrupole_coupling_size_MHz": 0.765, "highest_NQR_line_MHz": 0.225}, "O11": {"Vzz_1e21_V_per_m2": 2.03, "asymmetry": 0.7, "isotope": "17O", "quadrupole_coupling_size_MHz": 1.26, "highest_NQR_line_MHz": 0.349}, "O12": {"Vzz_1e21_V_per_m2": 1.47, "asymmetry": 0.42, "isotope": "17O", "quadrupole_coupling_size_MHz": 0.908, "highest_NQR_line_MHz": 0.264}}}, "ground_state": {"method": "r²SCAN", "program": "dft", "energy_above_hull_meV_per_atom": 18, "magnetic_order": "none"}, "notes_on_the_results": {"notes": ["Where the asymmetry is near 1, Vzz's sign and axis say little."]}, "run_times": {"this_property": ["r²SCAN single point with electric field gradients (45 atoms, 72 k-points): 19 s on 16 vCPUs (AMD EPYC)."]}}